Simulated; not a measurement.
{"formula": "Mg2AuBi", "space_group": "P4/mmm", "property": "Mössbauer parameters", "of": {"nucleus": "197Au"}, "method": {"name": "r²SCAN", "program": "dft", "known_error": "Those of linear gold(I) were 11 to 38% too small, and those of square-planar gold(III) up to 1.9 mm/s off, most of all where the measured one is near zero."}, "notes": ["Spin–orbit coupling is left out, which can move the gradients at and beside Au and Bi. In our tests it moved some heavy elements' by next to nothing, and Bi's in Bi₂Se₃ by over half.", "The line was fitted to shifts from −1.47 to +2.45 mm/s, so one outside that range may be further off."], "values": {"sites": {"Au": {"isomer_shift_mm_per_s": null, "quadrupole_splitting_mm_per_s": 1.2, "Vzz_1e21_V_per_m2": 11.3, "asymmetry": 0, "Vzz_axis": "along c"}}}, "structure": {"cell": {"a": 3.372, "c": 7.761}, "sites": [["Mg", "2g", 0, 0, 0.1963], ["Au", "1c", 0.5, 0.5, 0], ["Bi", "1d", 0.5, 0.5, 0.5]], "relaxed_in": "r²SCAN", "starting_structure": "a calculated one from the Alexandria database"}, "ground_state": {"method": "r²SCAN", "program": "dft", "energy_above_hull_meV_per_atom": 97, "magnetic_order": "none"}, "notes_on_the_results": {"notes": ["The parameters are for atoms at rest. Velocities are for the γ ray of 77.3 keV. The splitting has the sign of eQVzz, for the ground level's tabulated quadrupole moment Q of +547 mb (Stone, IAEA, INDC(NDS)-0833, 2021).", "At Au the isomer shift comes out as +5.18 mm/s.", "By Löwdin's projections in the DFT code, Au's d orbitals hold 9.83 electrons, and dxy + dx²−y² − (dxz + dyz)/2 − dz² is 0.00, with z along the axis of Vzz. These counts move charge from anions to cations, so they compare only between sites with like neighbours, and to about 0.03 electron. A positive imbalance makes Vzz more positive, but uneven p orbitals, which aren't counted, often outweigh it.", "The isomer shift is against a source in Pt, from the density at the nucleus by a straight line that is fitted to the measured shifts of 12 sites. It misses those by nearly a fifth of their range, so the shift isn't given as a value."]}, "run_times": {"this_property": ["r²SCAN single point with electric field gradients (4 atoms, 11,520 k-points): 78 s on 4 vCPUs (Intel Xeon).", "r²SCAN single point with electric field gradients on a coarser k-mesh as a check (4 atoms, 4,536 k-points): 39 s on 4 vCPUs (Intel Xeon).", "r²SCAN single point (4 atoms, 2,352 k-points): 18 s on 4 vCPUs (AMD EPYC).", "Together these used 9.0 vCPU-minutes."]}}